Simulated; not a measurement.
{"formula": "Li2Cu2O(SO4)2", "space_group": "P4_2", "property": "band gap and magnetic moments under pressure", "method": {"name": "r²SCAN, from cells of slightly less and more volume with the shape and atoms relaxed, at 0 K", "program": "dft", "known_error": "In our tests of r²SCAN on nine mostly stiff crystals without moments, the gap's dE/d ln V was on average 1.0 eV from the measured one and its dE/dP 7 meV per GPa, though a soft crystal's error per GPa can be many times that, and those tests say nothing of a magnet's slopes."}, "notes": ["The remaining notes are on the crystal's structure and ground state.", "r²SCAN can choose the wrong magnetic order, or give one to a crystal that really has none."], "caution": "Some of these results are doubtful; see the notes after them.", "structure": {"cell": {"a": 8.313, "c": 5.072}, "sites": [["Li", "2a", 0, 0, 0], ["Li", "2c", 0, 0.5, 0.2257], ["Cu", "4d", 0.338, 0.4348, 0.2338], ["S", "4d", 0.18, 0.2741, 0.7377], ["O", "2b", 0.5, 0.5, 0.4856], ["O", "4d", 0.0398, 0.1658, 0.7507], ["O", "4d", 0.1698, 0.3657, 0.4855], ["O", "4d", 0.17, 0.3905, 0.9613], ["O", "4d", 0.1846, 0.669, 0.2521]], "relaxed_in": "r²SCAN", "starting_structure": "a calculated one from the Materials Cloud three-dimensional crystals database, as copied in the data set Massive Atomic Diversity"}, "values": {"gap_slope_with_pressure_meV_per_GPa": 0.9, "gap_slope_with_log_volume_eV": -0.03, "least_direct_gap_slope_with_log_volume_eV": -0.09, "log_moment_slope_with_log_volume": 0.01, "hydrostatic_bulk_modulus_GPa": 36.9}, "ground_state": {"method": "r²SCAN", "program": "dft", "energy_above_hull_meV_per_atom": 3, "band_gap_eV": 1.22, "magnetic_order": "antiferromagnetic"}, "notes_on_the_results": {"notes": ["With 2% less and more volume (steps of 0.02 in ln V), and the shape and atoms relaxed, in the same magnetic order, the pressure changes by +0.82 and −0.65 GPa, which is a bulk modulus of 36.9 GPa. Each 1% of volume changes a by 0.45% and c by 0.10%.", "The r²SCAN gap changes by +4 meV when squeezed and by +3 meV when stretched, so dE/d ln V is −0.03 eV and dE/dP is 0.9 meV per GPa. The two sides differ, so that slope is rough.", "The least direct gap changes by +6 meV when squeezed and by +2 meV when stretched, so its dE/d ln V is −0.09 eV and its dE/dP is 2.4 meV per GPa. The two sides differ, so that slope is rough.", "The integral of the spin density's size, which is 0.12 μB per atom, changes by −0.06% when squeezed and by −0.03% when stretched, so d ln m/d ln V is 0.01.", "A slope of under 1 eV in the volume is within the method's error, so even its sign is unsure.", "The remaining notes are on the crystal's structure and ground state.", "The crystal's relaxation began in space group P4_2/m with 30 atoms in the primitive cell, and didn't keep that symmetry.", "A non-collinear magnetic order, of which none was calculated, is likely to be lower.", "Without a U, the gap in r²SCAN of a compound with moments on an open d shell can be several times too narrow."]}, "run_times": {"this_property": ["r²SCAN relaxation in a fixed cell, 7 runs (60 atoms, 64 k-points, spin-polarised): from 84 s (2 steps) to 3.6 min (7 steps) on 16 vCPUs (AMD EPYC), summing to 16 min.", "r²SCAN single point with band energies, 3 runs (60 atoms, 64 k-points, bands at 22 k-points, spin-polarised): 65 to 86 s each on 16 vCPUs (AMD EPYC), summing to 3.7 min.", "Together these used 5.3 vCPU-hours."]}}